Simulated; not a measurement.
{"formula": "SrTiO3", "space_group": "P4mm", "property": "elastic stiffness", "method": {"name": "r²SCAN, from the stresses under small strains with the atoms relaxed, at 0 K", "program": "dft", "known_error": "In our tests of r²SCAN on semiconductors and insulators without moments, the bulk modulus was typically 6% from the measured one (167 crystals), and the shear modulus 4%, mostly too high (57)."}, "notes": ["The remaining notes are on the crystal's structure and ground state.", "The gap in r²SCAN is typically 20 to 30% too narrow, by our tests."], "caution": "Some of these results are doubtful; see the notes after them.", "structure": {"cell": {"a": 3.904, "c": 3.922}, "sites": [["Sr", "1a", 0, 0, 0], ["Ti", "1b", 0.5, 0.5, 0.4965], ["O", "1b", 0.5, 0.5, 0.0161], ["O", "2c", 0.5, 0, 0.516]], "relaxed_in": "r²SCAN", "starting_structure": "a calculated one from the Open Quantum Materials Database"}, "values": {"bulk_modulus_GPa": null, "shear_modulus_GPa": null, "young_modulus_GPa": null, "poisson_ratio": null, "elastically_stable": null, "elastic_constants_GPa": null, "density_g_per_cm3": 5.1}, "measured": ["The measured bulk modulus is 177 GPa, by resonant ultrasound spectroscopy, on a single crystal, for the crystal whose published structure has space group Pm-3m (Theuss et al., arXiv:2303.03473, 2023).", "The measured isotropic shear modulus is 112.8 GPa, at room temperature, by pulse-echo ultrasonics, on a polycrystal, for the crystal whose published structure has space group Pm-3m (Carpenter et al., American Mineralogist, 2007).", "The measured isotropic Young's modulus is 285 GPa, at room temperature, for the crystal whose published structure has space group Pm-3m (quoted by Cordero et al., arXiv:2212.11564, 2022).", "Crystals usually soften as they warm, so a modulus that is measured at room temperature tends to lie below the true one at 0 K.", "Measured on SrTiO3 (Pm-3m): density 5.13 g/cm³ (synthetic).", "Measured on SrTiO3 (Pm-3m): density 5.1 g/cm³ (synthetic, specific gravity)."], "ground_state": {"method": "r²SCAN", "program": "dft", "energy_above_hull_meV_per_atom": 0, "magnetic_order": "none"}, "notes_on_the_results": {"notes": ["Two cells with opposite strains lie on average 0.07 meV per atom lower than they would if their stress were linear in the strain, so the stresses give no reliable elastic constants. That happens where the structure is a shallow saddle at 0 K, so that a small strain of either sign tips its atoms off their places.", "A linear fit to the stresses all the same gives, in GPa, C₁₁ = 344, C₁₂ = 106, C₁₃ = 102, C₃₃ = 217, C₄₄ = 108, C₆₆ = 122 (atoms relaxed under strains of about 1%, x along a and y in the plane of a and b). Hill's mean of those gives a bulk modulus of 165 GPa and a shear modulus of 105 GPa. These numbers may be far off, and don't count as results."]}, "run_times": {"this_property": ["r²SCAN relaxation in a fixed cell for the elastic constants, 5 runs (5 atoms, 288 k-points): from 6 s (1 step) to 24 s (9 steps) on 4 vCPUs (AMD EPYC), summing to 88 s."]}}